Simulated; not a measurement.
{"formula": "SrFeRhO6", "space_group": "P312", "property": "dielectric response", "method": {"name": "r²SCAN+U (U = 2.5 eV on Fe) finite displacements for the vibrations and the Born charges, by forces and Berry phases, and HSE06 perturbation theory for the electronic permittivity, at 0 K, in its magnetic order and averaged over that order's domains", "program": "dft", "known_error": "In our tests of this method on magnetic insulators in which HSE06 gave a value, most of them with a U, the electronic permittivity was typically 5% from the measured one (12 crystals, whose mean errors reached 10%), and the static one typically 7% (15, many measured at room temperature, whose mean errors reached 21%), but no tested crystal had a moment on a 4d or 5d metal."}, "notes": ["Perturbation theory here doesn't take r²SCAN with spin, so the electronic permittivity is HSE06's, on the same structure.", "The indices and the reflectance, at normal incidence, hold well below the gap and above the vibrations, and the polarisability is by Clausius and Mossotti's relation. A single permittivity is a mean over directions, and the single index and the reflectance follow from the mean electronic permittivity. The principal indices are listed lowest first, and the birefringence is their spread.", "Tensors have x along a and y in the plane of a and b, and a Born tensor is that of the atom at its site's listed position, with a row for each direction of the field.", "The listed frequencies are harmonic, at Γ and transverse, with each degenerate set given once. Stability away from Γ wasn't calculated.", "The static permittivity is for a cell that keeps its shape, so it leaves out any part from a piezoelectric strain.", "The remaining notes are on the crystal's structure and ground state.", "r²SCAN+U can choose the wrong magnetic order, or give one to a crystal that really has none."], "caution": "Some of these results are doubtful; see the notes after them.", "structure": {"cell": {"a": 5.058, "c": 5.317}, "sites": [["Sr", "1a", 0, 0, 0], ["Fe", "1d", "1/3", "2/3", 0.5], ["Rh", "1f", "2/3", "1/3", 0.5], ["O", "6l", 0.0121, 0.3897, 0.6983]], "relaxed_in": "r²SCAN+U (U = 2.5 eV on Fe)", "starting_structure": "a calculated one from the Alexandria database"}, "values": {"static_permittivity": 16.5, "electronic_permittivity": 7.44, "ionic_permittivity": 9.04, "refractive_index": 2.73, "principal_refractive_indices": [1.908, 3.056, 3.056], "birefringence": 1.147, "reflectance_below_the_gap": 0.215, "electronic_polarisability_Å3_per_formula_unit": 19.2, "static_permittivity_tensor": [[20.6, 0, 0], [0, 20.6, 0], [0, 0, 8.18]], "electronic_permittivity_tensor": [[9.34, 0, 0], [0, 9.34, 0], [0, 0, 3.64]], "born_charges_e": [{"site": "Sr", "mean": 2.9, "tensor": [[2.47, 0, 0], [0, 2.47, 0], [0, 0, 3.78]]}, {"site": "Fe", "mean": 5.02, "tensor": [[6.89, 0, 0], [0, 6.89, 0], [0, 0, 1.27]]}, {"site": "Rh", "mean": 4.53, "tensor": [[5.87, 0, 0], [0, 5.87, 0], [0, 0, 1.86]]}, {"site": "O", "mean": -2.08, "tensor": [[-3.17, -1.35, -0.26], [-1.19, -1.9, 0.56], [-0.29, 0.48, -1.15]]}], "infrared_active_frequencies_cm-1": [122, 129, 211, 217, 239, 309, 349, 438, 490, 519, 519, 613, 620], "permittivity_that_each_adds": [1.86, 1.01, 0.04, 0.02, 0.25, 0.73, 0.07, 0.67, 3.55, 0.03, 0.61, 0.2, 0.0], "other_optical_frequencies_cm-1": [295, 561, 662], "highest_polar_longitudinal_frequency_cm-1": 668}, "ground_state": {"method": "r²SCAN+U", "program": "dft", "energy_above_hull_meV_per_atom": 98, "magnetic_order": "antiferromagnetic"}, "notes_on_the_results": {"notes": ["Those differ slightly, which adds to the error of any difference between the runs, and can by itself fail a check.", "Of the 9.04 that the ions add to the mean permittivity, 3.55 comes from the vibration at 490 cm⁻¹ (kinetic energy 77% O and 15% Fe), 1.86 from that at 122 cm⁻¹ (74% Sr, 11% O and 10% Rh) and 1.01 from that at 129 cm⁻¹ (55% Sr and 38% O). The polar vibrations' mean frequency, weighted by what each adds and taken over inverse squares, is 203 cm⁻¹.", "The lowest optical vibration's kinetic energy is 74% Sr, 11% O and 10% Rh, and the highest one's 100% O.", "Where the gap without exact exchange is narrow or closed, as it is here, HSE06's electronic permittivity can be far off.", "Whether it has a gap depends on its magnetic state, since it is a metal in at least one other that was tried.", "For comparison, the crystal was relaxed again and calculated wholly in PBEsol, with a U of 3.5 eV on Fe and 3.5 eV on Rh. Its volume there is 1.5% smaller. Its gap on the k-mesh is then 0.58 eV. That gives a mean electronic permittivity of 9.89 and a static one of 19.2, with the lowest vibration at 120 cm⁻¹. That relaxation, and any run in PBEsol with phonons or Berry phases, count in this record's times, but not in its values.", "The remaining notes are on the crystal's structure and ground state.", "The crystal's relaxation began in space group C2 with 9 atoms in the primitive cell, and ended within 0.03 Å of the higher symmetry of space group P312.", "Against the structure on which the magnetic orders were first compared, the lowest one's relaxation strains the crystal by up to 1.6% and shifts atoms by up to 0.07 Å.", "The crystal has moments on Rh, which has no U, and in our tests on such compounds the gap in r²SCAN+U was typically a third of HSE06's.", "The ground state leaves out spin–orbit coupling, which is strong on Rh, and can change or remove the moments, and with them the order and any gap."]}, "run_times": {"this_property": ["r²SCAN+U finite-difference Γ-point phonons with their ground state (18 atoms, 180 k-points, spin-polarised): 6.2 min on 16 vCPUs (AMD EPYC).", "r²SCAN+U single point with Berry-phase polarisation (18 atoms, 256 k-points, spin-polarised): 2.9 min on 16 vCPUs (Intel Xeon).", "r²SCAN+U single point with Berry-phase polarisation, 30 runs (18 atoms, 256 k-points, spin-polarised): 18 s to 3.2 min each on 16 vCPUs, summing to 41 min.", "HSE06 single point (18 atoms, 30 k-points, spin-polarised): 23 min on 16 vCPUs (Intel Xeon).", "HSE06 DFPT permittivity and Born charges with their ground state (18 atoms, 30 k-points, further k-points of its own for the field's response, spin-polarised): 19 min on 32 vCPUs (Intel Xeon).", "PBEsol+U single point, 6 runs (18 atoms, spin-polarised): from 12 s (24 k-points, light settings) to 61 s (192 k-points) on 4 vCPUs (Intel Xeon), summing to 2.9 min.", "PBEsol+U search for the lowest filling of the orbitals, 2 runs (18 atoms, 12 k-points, spin-polarised, light settings): 13 to 20 s each on 4 vCPUs (Intel Xeon).", "PBEsol+U relaxation (18 atoms, 108 k-points, spin-polarised, 5 steps): 25 s on 16 vCPUs (Intel Xeon).", "PBEsol+U single point with band energies, 3 runs (18 atoms, 192 k-points, spin-polarised): from 23 s (bands at 30 k-points) to 41 s (bands at 141 k-points) on 16 vCPUs (Intel Xeon), summing to 92 s.", "PBEsol+U DFPT Γ-point phonons, permittivity and Born charges with their ground state (18 atoms, 192 k-points, 384-point k-mesh for the field's response in a reduced basis, spin-polarised): 3.7 h on 16 vCPUs (Intel Xeon).", "Together these used 89 vCPU-hours."]}}